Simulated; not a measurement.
{"formula": "ThUO4", "space_group": "R-3m", "property": "refractive index and optical absorption", "method": {"name": "r²SCAN+U by independent particles, moved to HSE06's gap, without excitons, local fields, phonons or spin–orbit coupling", "program": "dft", "known_error": "We have no test on magnets, and in our tests on 54 other crystals with direct gaps over 1.2 eV, it missed the refractive index measured below the gap by 3% on average."}, "notes": ["In a magnet one shift for all transitions is crude, and those within an ion's own shell, which colour many such crystals, are missing. Its magnetic order, with its orbitals, has less symmetry than the given structure, and so adds to any difference between polarisations. Domains, or warmth, would average that part out. With uranium, spin–orbit coupling could lower the edge by anything from almost nothing to about 1.2 eV, and no value from this spectrum is corrected for that. If p, d or f levels of uranium form a band edge, spin–orbit coupling mixes them, which can brighten a weak or forbidden transition, though not one that parity forbids, and can shrink the spread between polarisations. r²SCAN+U misplaces the f levels of uranium, so the transitions from or to them are unreliable.", "Spin–orbit coupling, which is left out, splits a partly filled f shell, and may change the gap and this spectrum markedly.", "The onsets share the error of HSE06's gap. In our tests on four magnetic dioxides of actinides, HSE06 missed the measured gap by 0.3 eV on average.", "Coordinates of k are in the reciprocal axes of the conventional cell.", "The remaining notes are on the crystal's structure and ground state.", "The ground state's moments on uranium are the spins alone, without the orbital moments that spin–orbit coupling brings. The real moments on uranium, and their order, may be quite different, or they may vanish.", "An order of f orbitals can distort a crystal far more here than it really does.", "In our tests on UO₂, CeO₂ and CeF₃, the gap in r²SCAN+U was about 1 to 3 eV too narrow (against the measured gaps in Chen and Kaltsoyannis, J. Phys. Chem. C 126, 11426, 2022; Lukens et al., Chemical Science, 2023; and Itoh et al., Journal of Luminescence, 2009).", "With spin–orbit coupling a gap in r²SCAN+U is usually too narrow, so it needn't be nearer the real one than the gap without.", "r²SCAN+U can choose the wrong magnetic order, or give one to a crystal that really has none."], "caution": "Some of these results are doubtful; see the notes after them.", "values": {"refractive_index_at_long_wavelengths": 2.13, "electronic_permittivity": 4.55, "refractive_index_at_589_nm": 2.2, "refractive_index_at_589_nm_by_polarisation": {"across c": 2.21, "along c": 2.16}, "birefringence_at_long_wavelengths": 0.044, "birefringence_at_589_nm": 0.068, "abbe_number": null, "onset_of_direct_absorption_at_1_per_μm_eV": 2.6, "onset_above_band_gap_eV": 0.04, "onset_of_direct_absorption_at_10_per_μm_eV": 5.41, "direct_absorption_at_589_nm_per_μm": 0, "efficiency_of_an_ideal_solar_cell_0.5_μm_thick_by_direct_absorption_percent": 8.9}, "structure": {"cell": {"a": 3.909, "c": 19.307}, "sites": [["Th", "3a", 0, 0, 0], ["U", "3b", 0, 0, 0.5], ["O", "6c", 0, 0, 0.1263], ["O", "6c", 0, 0, 0.3761]], "relaxed_in": "r²SCAN+U (U = 1 eV on uranium)", "starting_structure": "a calculated one from the Alexandria database"}, "ground_state": {"method": "r²SCAN+U", "program": "dft", "energy_above_hull_meV_per_atom": 15, "magnetic_order": "ferromagnetic", "kind_of_order_is_decided_in_this_method": false}, "notes_on_the_results": {"notes": ["Every transition is moved up by 1.27 eV, which makes the least direct gap 2.60 eV, as in HSE06. The band gap in HSE06 is 2.57 eV, and without phonons nothing is absorbed between the two.", "The transition across r²SCAN+U's least direct gap, at the zone-boundary point k = (0.5, 0, 0.5), is forbidden or nearly so: its Kane energy 2|p|²/m is under 0.01 eV. No transition at that point up to 3.0 eV higher has a mean Kane energy of 1 eV.", "Some polarisation reaches 1 per μm at 2.60 eV, and at 3.12 eV all of them do, a spread of 0.52 eV. By axis, it is first reached at 2.60 eV across c and 2.83 eV along c. In between, the strongest absorption falls back to 1.5 per μm, at 2.81 eV.", "Up to 10 eV, the mean ε₂, smoothed by 0.1 eV, has peaks of 0.78 at 3.3 eV and 5.6 at 9.4 eV.", "The mean index rises by 0.1028 from 656 to 486 nm, for an Abbe number of 11.7, which doesn't count, since the crystal absorbs at or near those wavelengths.", "Sunlight (AM1.5G) offers 5.4 mA/cm² above the band gap of 2.57 eV, of which a film 500 nm thick on a mirror, with no reflection at its front, absorbs 4.3. With only the radiative loss of a perfect absorber with that gap, a film's efficiency would be 8.9%.", "The order of its spins splits polarisations that the given structure makes alike, so the spread of the onsets is unsure, and the birefringence may owe something to that order.", "The remaining notes are on the crystal's structure and ground state.", "The magnetic order is undecided, since the lowest states are too close to rank with confidence.", "An order of the f orbitals strains the crystal by up to 1.2% and shifts atoms by up to 0.02 Å, which is averaged out in the structure that is given."]}, "run_times": {"this_property": ["HSE06 single point with band energies, 2 runs (6 atoms, 81 k-points, bands at 9 k-points, spin-polarised): 1.7 to 3.0 min each on 16 vCPUs (Intel Xeon).", "PBEsol+U single point, with its SCF unconverged (6 atoms, 30 k-points, spin-polarised): 23 s on 4 vCPUs (Intel Xeon).", "PBEsol+U single point, 2 runs (6 atoms, 30 k-points, spin-polarised): 9 to 67 s each on 4 vCPUs (Intel Xeon).", "PBEsol+U search for the lowest filling of the orbitals (6 atoms, 30 k-points, spin-polarised, light settings): 35 s on 4 vCPUs (Intel Xeon).", "r²SCAN+U single point with independent-particle optics, 2 runs (6 atoms, 480 k-points, spin-polarised): 1.7 min (1 k-point for the optics, 33 empty bands) and 28 min (43 empty bands, k·p interpolation between the k-points) on 4 vCPUs (Intel Xeon).", "Together these used 3.4 vCPU-hours."]}}